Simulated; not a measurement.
{"formula": "CaH4As2O8", "space_group": "P-1", "property": "refractive index and optical absorption", "method": {"name": "r²SCAN by independent particles, moved to HSE06's gap, without excitons, local fields, phonons or spin–orbit coupling", "program": "dft", "known_error": "In our tests on 54 crystals with direct gaps over 1.2 eV, it missed the refractive index measured below the gap by 3% on average, while Abbe numbers were about a quarter too high, and absorption near the edge was often only half the measured."}, "notes": ["The onsets share the error of HSE06's gap. In our tests on 19 crystals other than halides to which it gave over 6 eV, HSE06 missed the measured gap, mostly an edge of absorption, by 0.65 eV on average, and was usually too narrow.", "The remaining notes are on the crystal's structure and ground state.", "The gap in r²SCAN is typically 20 to 30% too narrow, by our tests."], "values": {"refractive_index_at_long_wavelengths": 1.65, "electronic_permittivity": 2.74, "refractive_index_at_589_nm": 1.67, "refractive_index_at_589_nm_by_polarisation": {"at 38° from b": 1.64, "at 22° from a": 1.68, "at 52° from c": 1.69}, "birefringence_at_long_wavelengths": 0.052, "birefringence_at_589_nm": 0.053, "abbe_number": 60, "onset_of_direct_absorption_at_1_per_μm_eV": 6.25, "onset_above_band_gap_eV": 0.16, "onset_of_direct_absorption_at_10_per_μm_eV": 7.03, "direct_absorption_at_589_nm_per_μm": 0, "efficiency_of_an_ideal_solar_cell_0.5_μm_thick_by_direct_absorption_percent": 0.0}, "structure": {"cell": {"a": 5.724, "b": 7.681, "c": 8.545, "alpha": 110.28, "beta": 109.77, "gamma": 92.68}, "sites": [["Ca", "2i", 0.1866, 0.8116, 0.4163], ["H", "1a", 0, 0, 0], ["H", "1h", 0.5, 0.5, 0.5], ["H", "2i", 0.1401, 0.6056, 0.7614], ["H", "2i", 0.2243, 0.4841, 0.0085], ["H", "2i", 0.4227, 0.1766, 0.0691], ["As", "2i", 0.1704, 0.2326, 0.3135], ["As", "2i", 0.4851, 0.239, 0.8427], ["O", "2i", 0.0251, 0.0924, 0.3759], ["O", "2i", 0.0327, 0.4331, 0.3284], ["O", "2i", 0.1607, 0.1361, 0.1012], ["O", "2i", 0.2201, 0.3248, 0.8131], ["O", "2i", 0.2616, 0.5987, 0.1206], ["O", "2i", 0.4237, 0.7908, 0.9539], ["O", "2i", 0.4714, 0.3325, 0.4564], ["O", "2i", 0.497, 0.9405, 0.3267]], "relaxed_in": "r²SCAN", "starting_structure": "a measured one from the Crystallography Open Database"}, "ground_state": {"method": "r²SCAN", "program": "dft", "energy_above_hull_meV_per_atom": 23, "magnetic_order": "none"}, "notes_on_the_results": {"notes": ["Every transition is moved up by 1.25 eV, which makes the least direct gap 6.15 eV, as in HSE06. The band gap in HSE06 is 6.09 eV, and without phonons nothing is absorbed between the two.", "The transition across r²SCAN's least direct gap, at Γ, is weak: its Kane energy 2|p|²/m is 0.30 eV, as a mean over polarisations. The first transition at that point whose mean Kane energy is 1 eV or more lies 0.49 eV higher.", "Some polarisation reaches 1 per μm at 6.19 eV, and at 6.52 eV all of them do, a spread of 0.32 eV. The first polarisation lies at 55° from a and the last at 33° from c, 88° apart.", "Up to 13 eV, the mean ε₂, smoothed, has peaks of 1.8 at 8.3 eV and 3.8 at 10.7 eV."]}, "run_times": {"this_property": ["HSE06 single point with band energies (30 atoms, 24 k-points, bands at 5 k-points): 39 s on 16 vCPUs (AMD EPYC).", "r²SCAN single point with independent-particle optics, 2 runs (30 atoms, 60 k-points): 16 s (1 k-point for the optics, 61 empty bands) and 4.1 min (87 empty bands) on 16 vCPUs (AMD EPYC).", "Together these used 80 vCPU-minutes."]}}